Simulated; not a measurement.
{"formula": "MgAs2", "space_group": "I4_122", "property": "refractive index and optical absorption", "method": {"name": "r²SCAN by independent particles, moved to HSE06's gap, without excitons, local fields, phonons or spin–orbit coupling", "program": "dft", "known_error": "In our tests on 54 crystals with direct gaps over 1.2 eV, it missed the refractive index measured below the gap by 3% on average, while Abbe numbers were about a quarter too high, and absorption near the edge was often only half the measured."}, "notes": ["The onsets share the error of HSE06's gap. In our tests on 150 semiconductors to which it gave 1 to 4 eV, HSE06 missed the measured gap by 0.3 eV on average, and was up to about 1 eV too narrow in ionic ones.", "Coordinates of k are in the reciprocal axes of the conventional cell.", "The remaining notes are on the crystal's structure and ground state.", "The gap in r²SCAN is typically 20 to 30% too narrow, by our tests."], "caution": "Some of these results are doubtful; see the notes after them.", "values": {"refractive_index_at_long_wavelengths": 3.11, "electronic_permittivity": 9.68, "refractive_index_at_589_nm": 3.67, "refractive_index_at_589_nm_by_polarisation": {"across c": 3.69, "along c": 3.62}, "birefringence_at_long_wavelengths": 0.047, "birefringence_at_589_nm": 0.073, "abbe_number": null, "onset_of_direct_absorption_at_1_per_μm_eV": 1.77, "onset_above_band_gap_eV": 0.29, "onset_of_direct_absorption_at_10_per_μm_eV": 2.53, "direct_absorption_at_589_nm_per_μm": 1.6, "efficiency_of_an_ideal_solar_cell_0.5_μm_thick_by_direct_absorption_percent": 24.0}, "structure": {"cell": {"a": 7.945, "c": 4.602}, "sites": [["Mg", "4a", 0, 0, 0], ["As", "8f", 0.4432, 0.25, 0.125]], "relaxed_in": "r²SCAN", "starting_structure": "a calculated one from the Alexandria database"}, "ground_state": {"method": "r²SCAN", "program": "dft", "energy_above_hull_meV_per_atom": 46, "magnetic_order": "none"}, "notes_on_the_results": {"notes": ["Every transition is moved up by 0.31 eV, which makes the least direct gap 1.49 eV, as in HSE06. That is also its band gap.", "The transition across r²SCAN's least direct gap, at the zone-boundary point k = (1, 0, 0), is allowed: its Kane energy 2|p|²/m is 2.35 eV, as a mean over polarisations (0.00 across c and 7.0 along c).", "Some polarisation reaches 1 per μm at 1.53 eV, and at 2.21 eV all of them do, a spread of 0.68 eV. By axis, it is first reached at 2.21 eV across c and 1.53 eV along c.", "Up to 8 eV, the mean ε₂, smoothed, has peaks of 18 at 3.4 eV and 14 at 4.8 eV.", "Light of 589 nm lies above the direct gap, so the index there is the real part of a complex one, which we haven't tested and which can change fast with the wavelength. The mean index rises by 0.5287 from 656 to 486 nm, for an Abbe number of 5.1, which doesn't count, since the crystal absorbs at or near those wavelengths.", "Sunlight (AM1.5G) offers 29.4 mA/cm² above the band gap of 1.49 eV, of which a film 500 nm thick on a mirror, with no reflection at its front, absorbs 22.0. With only the radiative loss of a perfect absorber with that gap, a film's efficiency would be 24.0%.", "The remaining notes are on the crystal's structure and ground state.", "Only estimates put some other structures of this formula higher, so one may still be lower. They rest on stored DFT results in the DFT code's r²SCAN+rVV10, shifted by a fit to the scale of the DFT code's r²SCAN. Only the shift depends on structures that a learned potential relaxed."]}, "run_times": {"this_property": ["HSE06 single point with band energies (6 atoms, 6×6×6 k-mesh, bands at 2 k-points): 32 s on 16 vCPUs (AMD EPYC).", "r²SCAN single point with independent-particle optics, 2 runs (6 atoms, 108 k-points): 8 s (1 k-point for the optics, 10 empty bands) and 77 s (28 empty bands) on 4 vCPUs (AMD EPYC).", "Together these used 14 vCPU-minutes."]}}